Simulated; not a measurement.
{"material": "Fe(110) on Mo-ended MoC(0001) (tungsten carbide structure)", "family": "metal films on conducting carbides and nitrides", "design": {"metal": "Fe(110)", "substrate": "MoC(0001):Mo"}, "interface": "Fe(110) on Mo-ended MoC(0001) (tungsten carbide structure)", "metal_structure": "bcc", "model": "A clean film on a clean face, at 0 K. It is strained to a common cell with at least six of its atoms to a layer, and never to a smaller one or a multiple of that, even where the two lattices match, so it usually meets the face at many different sites. The work of adhesion is the work to part them, or twice the metal's surface energy if that is less. The contact angle follows from it by the Young–Dupré equation.", "method": "r²SCAN+rVV10 with PAW at 450 eV, in the DFT code. The learned potential PET-MAD searched for the face's reconstruction and the film's placing, and DFT relaxed the lowest that it found, with the ceramic's lower half held and the film's outer layers rigid. There is no dipole correction. Each material's crystal and surface energy, and an insulator's band edges, were calculated once beforehand, and aren't among this design's timed runs.", "check_against_measurements": {"summary": "The work of adhesion was compared with published wetting, mostly read at second hand (Samsonov 1980, Xiao 1996, Nicholas 1998, Frage 2002, and others). Nearly all is of liquid drops, whose works were divided by 0.78, the median ratio of the liquids' measured tensions to the calculated surface energies. Only six pairs on these crystals were scored, too few for a verdict. Changes between Ag, Cu, Co and Ni on TiN were 0.89 J/m² off, against 1.68 for predicting none. The one change of substrate was 2.7 J/m² off, against a single doubtful angle for Co on ZrN, so the least change is supported only for a change of metal. On TiN and TiC, Ag, Cu, Co and Sn came out 0.5 to 1.2 J/m² too high. Pairs that reacted in the laboratory or were disputed were left out, though some are allowed here, such as Co on TiC. The angle was not scored, and the height is unchecked. Those six are all on the rock salt structure. Two that were found later, Cu on Mo₂C and Ag on Ti₂SnC, were missed by 0.1 and 0.2 J/m². The second was calculated to wet fully, so its value is just twice silver's surface energy. The other structures are unchecked, as are films of Sb, Bi and compounds.", "properties": {"work of adhesion": {"bar": "missed, with an error in a change of 1.30 J/m² where at most 0.45 was allowed, on 4 independent changes where 8 were needed", "least_change_taken_as_resolved": "1.5 J/m²"}}}, "known_limit": "The work to part is the strained film's, while the metal's surface energy is the unstrained one. The contact angle, the cap on the work of adhesion and any interface energy therefore mix the two, and may be biased where the strain changes the film's area by over 5%, as it does in this cell. The size of that bias wasn't calculated.", "warnings": ["This face's ending names its highest atoms, or an ionic crystal's highest cation, which needn't make up its whole outer plane.", "PET-MAD has no spin and distorts iron films, so this placing is little better than random. A defect left in the film can lower the work by about 0.25 J/m².", "The pair was screened for reactions by a potential with no spin, which can miss this metal's."], "caution": "Some of these results are doubtful; see the notes after them.", "work_of_adhesion_J_per_m2": 4.54, "work_to_part_J_per_m2": 4.54, "work_to_part_before_sides_relax_J_per_m2": 5.15, "work_to_part_by_PET_MAD_J_per_m2": 5.94, "given_back_as_sides_relax_J_per_m2": {"film": 0.55, "ceramic": 0.06}, "contact_angle_degrees": 53, "metal_surface_energy_J_per_m2": 2.84, "ceramic_surface_energy_mean_of_both_faces_J_per_m2": 5.04, "first_layer_above_highest_ceramic_atom_angstrom": 2.18, "first_layer_to_nearest_ceramic_atom": {"Fe–Mo": {"least_angstrom": 2.54, "mean_angstrom": 2.59, "film_atoms": 6, "film_atoms_near_the_least": 6, "near_means_within_angstrom": 0.35}, "Fe–C": {"least_angstrom": 3.54, "mean_angstrom": 3.67, "film_atoms": 6, "film_atoms_near_the_least": 5, "near_means_within_angstrom": 0.35}}, "in_the_top_angstrom_of_a_cell_of_the_bare_face": "1 Mo", "area_angstrom2": 36.6, "film_principal_strains": [0.039, 0.018], "angle_as_laid_between_film_shortest_in_plane_bond_and_face_shortest_repeat_degrees": 19.1, "k_mesh": [5, 4, 1], "crystals": ["MoC is indexed in P-6m2, with a = 2.906 Å, c = 2.815 Å, as DFT relaxed it. It started from the Materials Project's entry mp-2305, which PET-MAD relaxed first."], "structure_relaxed_by_PET_MAD": {"cell_angstrom": [[4.359, 2.517, 0.0], [-5.812, 5.033, 0.0], [0.0, 0.0, 25.259]], "elements": ["Mo", "Mo", "Mo", "Mo", "Mo", "C", "C", "C", "C", "C", "Mo", "Mo", "Mo", "Mo", "Mo", "C", "C", "C", "C", "C", "Mo", "Mo", "Mo", "Mo", "Mo", "C", "C", "C", "C", "C", "Fe", "Fe", "Fe", "Fe", "Fe", "Fe", "Fe", "Fe", "Fe", "Fe", "Fe", "Fe", "Fe", "Fe", "Fe", "Fe", "Fe", "Fe", "Fe", "Fe", "Fe", "Fe", "Fe", "Fe"], "positions_angstrom": [[-2.901, 4.956, 12.268], [-1.431, 2.525, 12.262], [-0.043, 4.972, 12.198], [-5.788, 5.075, 12.209], [1.539, 2.514, 12.185], [-2.92, 3.335, 10.829], [2.908, 3.384, 10.799], [0.019, 3.34, 10.819], [-1.481, 5.883, 10.862], [-4.338, 5.874, 10.842], [-2.909, 5.033, 9.427], [-1.455, 2.52, 9.418], [-0.002, 5.034, 9.412], [0.0, 0.002, 9.406], [1.454, 2.519, 9.402], [-2.906, 3.356, 8.069], [2.906, 3.356, 8.069], [0.0, 3.356, 8.069], [-1.453, 5.872, 8.069], [1.453, 0.839, 8.069], [-2.906, 5.034, 6.581], [-1.453, 2.518, 6.581], [0.0, 5.034, 6.581], [0.0, 0.001, 6.581], [1.453, 2.518, 6.581], [-2.905, 3.357, 5.5], [2.907, 3.357, 5.5], [0.001, 3.357, 5.5], [-1.452, 5.873, 5.5], [1.454, 0.84, 5.5], [-3.474, 6.159, 14.364], [-1.417, 4.457, 14.417], [-5.346, 7.864, 14.361], [-0.731, 6.737, 14.247], [1.24, 5.291, 14.195], [-2.783, 8.507, 14.188], [-3.78, 7.749, 16.136], [-1.871, 6.099, 16.084], [0.175, 4.405, 16.12], [-5.324, 6.008, 15.849], [-3.329, 4.351, 15.872], [-1.384, 2.662, 15.885], [-3.681, 6.138, 17.741], [-1.744, 4.46, 17.741], [-5.619, 7.815, 17.741], [-1.502, 7.396, 17.741], [0.435, 5.718, 17.741], [-3.439, 9.074, 17.741], [-3.56, 7.606, 19.759], [-1.623, 5.928, 19.759], [0.314, 4.25, 19.759], [-5.74, 6.347, 19.759], [-3.802, 4.67, 19.759], [-1.865, 2.992, 19.759]]}, "structure_relaxed_by_DFT": {"cell_angstrom": [[4.359, 2.517, 0.0], [-5.812, 5.033, 0.0], [0.0, 0.0, 25.259]], "elements": ["Mo", "Mo", "Mo", "Mo", "Mo", "C", "C", "C", "C", "C", "Mo", "Mo", "Mo", "Mo", "Mo", "C", "C", "C", "C", "C", "Mo", "Mo", "Mo", "Mo", "Mo", "C", "C", "C", "C", "C", "Fe", "Fe", "Fe", "Fe", "Fe", "Fe", "Fe", "Fe", "Fe", "Fe", "Fe", "Fe", "Fe", "Fe", "Fe", "Fe", "Fe", "Fe", "Fe", "Fe", "Fe", "Fe", "Fe", "Fe"], "positions_angstrom": [[-2.926, 4.983, 12.256], [-1.43, 2.52, 12.244], [-0.037, 4.982, 12.241], [-5.77, 5.065, 12.23], [1.513, 2.546, 12.241], [-2.921, 3.335, 10.893], [2.924, 3.367, 10.87], [0.012, 3.345, 10.872], [-1.473, 5.878, 10.896], [-4.341, 5.894, 10.88], [-2.906, 5.033, 9.435], [-1.453, 2.517, 9.432], [-0.0, 5.032, 9.435], [0.004, 0.002, 9.425], [1.459, 2.52, 9.431], [-2.906, 3.356, 8.069], [2.906, 3.356, 8.069], [0.0, 3.356, 8.069], [-1.453, 5.872, 8.069], [1.453, 0.839, 8.069], [-2.906, 5.034, 6.581], [-1.453, 2.518, 6.581], [0.0, 5.034, 6.581], [0.0, 0.001, 6.581], [1.453, 2.518, 6.581], [-2.905, 3.357, 5.5], [2.907, 3.357, 5.5], [0.001, 3.357, 5.5], [-1.452, 5.873, 5.5], [1.454, 0.84, 5.5], [-3.76, 6.136, 14.467], [-1.704, 4.486, 14.521], [-5.682, 7.833, 14.472], [-0.57, 6.575, 14.407], [1.376, 4.95, 14.376], [-2.595, 8.255, 14.392], [-3.684, 7.687, 16.471], [-1.726, 6.032, 16.49], [0.22, 4.354, 16.469], [-5.692, 6.23, 16.458], [-3.73, 4.585, 16.475], [-1.797, 2.888, 16.468], [-3.708, 6.145, 18.468], [-1.771, 4.467, 18.468], [-5.646, 7.823, 18.468], [-1.529, 7.403, 18.468], [0.408, 5.725, 18.468], [-3.466, 9.081, 18.468], [-3.587, 7.613, 20.487], [-1.65, 5.935, 20.487], [0.287, 4.257, 20.487], [-5.767, 6.354, 20.487], [-3.829, 4.677, 20.487], [-1.892, 2.999, 20.487]]}, "notes_on_the_results": {"warnings": ["The first layer's atoms have moved sideways against one another by 0.6 Å in rms, so that layer has turned or rearranged under the rest of the film, and the results are for that structure. In PET-MAD this placing takes 5.94 J/m² to part, against a median of 5.94 for all 16.", "Relaxed from where they part, the two sides would give 5.05 J/m². The work to part is less, since a side lies lower when it's relaxed as it was first made."]}, "run_times": ["search of a film's placings with PET-MAD (54 atoms): 50 s on 16 vCPUs (AMD EPYC).", "r²SCAN+rVV10 relaxation of a slab, 5 runs (24 to 54 atoms): 52 to 705 s each on 16 vCPUs (AMD EPYC, Intel Xeon)."]}